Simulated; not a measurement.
{"formula": "CrSbSe2", "space_group": "R-3m", "property": "electric field gradients and quadrupole couplings", "method": {"name": "r²SCAN", "program": "dft", "known_error": "In our tests on 74 crystals, none a known magnet or with a U, 83 quadrupole couplings lay typically 10% from the measured ones, but small ones can be far off, and in four salts with nearly degenerate d orbitals Fe's Mössbauer splittings were mostly 1.6 to 3 times too large."}, "notes": ["The gradients are for atoms at rest. Vzz is the tensor's principal value of largest size. A coupling is the size of eQVzz/h, for the isotope's tabulated quadrupole moment Q (Stone, IAEA, INDC(NDS)-0833, 2021).", "Spin–orbit coupling is left out, which can move the gradients at and beside Sb. In our tests it moved some heavy elements' by next to nothing, and Bi's in Bi₂Se₃ by over half.", "The gradients are those of the magnetic state, whose order, uneven filling of the orbitals or slight distortion can give a site a gradient or an asymmetry that the structure's symmetry forbids. Where it makes a site's atoms differ, the largest is given. An NQR line leaves out the hyperfine field of that order, which would split it.", "The remaining notes are on the crystal's structure and ground state.", "Without a U, r²SCAN can turn an insulating sulfide or selenide with moments into a metal, as r²SCAN did GaV₄S₈ in our tests, though most such metals had no gap in HSE06 either.", "r²SCAN can give a metal moments that are too large, or that the real one lacks, and can choose the wrong order."], "caution": "Some of these results are doubtful; see the notes after them.", "structure": {"cell": {"a": 3.62, "c": 25.3}, "sites": [["Cr", "3a", 0, 0, 0], ["Sb", "3b", 0, 0, 0.5], ["Se", "6c", 0, 0, 0.388]], "relaxed_in": "r²SCAN", "starting_structure": "a calculated one from the Alexandria database"}, "values": {"sites": {"Cr": {"Vzz_1e21_V_per_m2": 1.12, "asymmetry": 0.0, "isotope": "53Cr", "quadrupole_coupling_size_MHz": 4.06, "highest_NQR_line_MHz": 2.03}, "Sb": {"Vzz_1e21_V_per_m2": 23.0, "asymmetry": 0.0, "Vzz_axis": "along c (towards a neighbouring Se)", "isotope": "121Sb", "quadrupole_coupling_size_MHz": 302, "highest_NQR_line_MHz": 90.6}, "Se": {"Vzz_1e21_V_per_m2": 12.2, "asymmetry": 0.0}}}, "ground_state": {"method": "r²SCAN", "program": "dft", "energy_above_hull_meV_per_atom": 91, "magnetic_order": "antiferromagnetic", "kind_of_order_is_decided_in_this_method": false}, "notes_on_the_results": {"notes": ["By Löwdin's projections, Sb's p orbital along the axis of Vzz holds 0.75 electrons, and the two across it 1.05 each on average. These counts move charge from anions to cations, so they compare only between sites with like neighbours, and to about 0.03 electron. In our tests such counts followed large changes of a gradient, but not always those of about 10%.", "At Cr and Se, a coarser mesh of k-points may change the gradient by up to a quarter, or by 0.04 × 10²¹ V/m² where it is small.", "The remaining notes are on the crystal's structure and ground state.", "The magnetic order is undecided, since the lowest states are too close to rank with confidence."]}, "run_times": {"this_property": ["r²SCAN single point with electric field gradients, 2 runs (8 atoms, spin-polarised): 44 s (1,323 k-points) and 80 s (2,450 k-points) on 16 vCPUs (AMD EPYC).", "r²SCAN single point (8 atoms, 1,600 k-points, spin-polarised): 60 s on 16 vCPUs (AMD EPYC).", "Together these used 49 vCPU-minutes."]}}